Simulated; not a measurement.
{"material": "amorphous Sn₃₉In₃₈Hf₂₃ oxide", "family": "amorphous oxide semiconductors", "design": {"base": "In", "second": "Sn", "second_percent": 39, "third": "Hf", "third_percent": 23, "fourth": null, "fourth_percent": 0}, "nominal_atomic_percent": {"Hf": 8.19, "In": 13.52, "O": 64.41, "Sn": 13.88}, "method": "One cell of this glass, which learned potentials quenched from the melt and DFT then relaxed. One cell's values scatter about the glass's. Springs kept the hot anions from pairing. So fast a quench leaves more disorder than a real glass has, and the composition may really crystallise or unmix. VASP then calculated the cells in r²SCAN+rVV10 at one k-point, without spin. A cell counts as relaxed if no force is over 0.15 eV/Å. A learned potential proposes how the ions follow a strain or a field, and directions in which it slides are pinned. That can leave one cell's modulus a fifth too high. The moduli are Voigt's averages, an upper bound. Neighbours are counted within 1.32 times the cation's usual distance to its three nearest anions, and their means are over the cations. The mean bond length averages each kind of bond's median. The formation energy is from the elements' crystals and molecules, whose runs had their own cutoff and k-meshes, with no correction. The electrons' responses are plain r²SCAN's. The spectrum is of independent electrons on a finer mesh, with the empty bands raised by HSE06's shift. Tauc's line is fitted where α is 30,000 to 200,000 per cm, and no gap is given where it ends well below the cells' lowest transitions. The index is at 633 nm, from ε∞ in a finite field, with that spectrum's dispersion.", "check_against_measurements": {"summary": "Against measurements on dense films and bulk glasses of oxides and oxynitrides, this method's mean error, and its root-mean-square error in a change, were: density 1% low and 5% (45 cases); Young's modulus 18% low and 21% (29 cases); index 1% high and 3% (34 cases); dielectric constant κ 3% low and 37% (76 cases); Tauc gap 13% low and 23% (31 cases, and 1 with no value). Over amorphous materials of all sorts, they were 1% high and 2% for 50 bond lengths, and 1% high and 13% for 53 coordination numbers. No formation energy or thermal conductivity was compared.", "properties": {"density": {"bar": "met", "least_change_taken_as_resolved": "12%"}, "Young's modulus": {"bar": "missed, with an error in a change of 21% (23% among films), against a bar of 11% and 64% for predicting no change", "least_change_taken_as_resolved": "26%"}, "refractive index": {"bar": "missed, with an error in a change of 4.1% among films, against a bar of 3.5% and 19% for predicting no change", "least_change_taken_as_resolved": "7%"}, "dielectric constant κ": {"bar": "missed, with an error in a change of 37% (45% among films), against a bar of 15% and 90% for predicting no change", "least_change_taken_as_resolved": "57%"}, "mean bond length": {"bar": "missed, with an error in a change of 2.7% among films, against a bar of 2% and 22% for predicting no change", "least_change_taken_as_resolved": "4%"}, "mean coordination number": {"bar": "missed, with an error in a change of 13% (15% among films), against a bar of 10% and 69% for predicting no change", "least_change_taken_as_resolved": "17%"}}}, "atoms_in_the_cell": {"Hf": 8, "In": 12, "O": 62, "Sn": 14}, "density_g_per_cm3": 7.246, "youngs_modulus_gpa": 119.179, "mean_coordination": 5.647, "mean_bond_length_angstrom": 2.093, "formation_energy_ev_per_atom": -2.239, "bulk_modulus_gpa": 109.076, "shear_modulus_gpa": 45.216, "failures": [], "structure_from_the_learned_potential": {"cubic_cell_side_angstrom": 10.789, "positions_angstrom": {"Hf": [[5.304, 10.067, 1.905], [2.22, 1.878, 0.438], [8.996, 6.088, 5.064], [0.663, 2.201, 8.077], [5.211, 3.071, 1.145], [7.139, 7.441, 7.923], [10.653, 3.853, 2.08], [2.201, 8.904, 1.698]], "In": [[2.092, 6.049, 4.253], [1.573, 6.214, 10.535], [10.555, 6.056, 7.604], [7.12, 1.146, 3.806], [5.364, 7.397, 5.167], [4.968, 5.772, 9.282], [10.727, 0.883, 4.594], [3.42, 10.374, 5.0], [9.774, 9.445, 7.37], [2.742, 4.511, 7.346], [10.148, 0.255, 1.64], [4.648, 9.704, 9.533]], "O": [[9.192, 2.473, 8.591], [5.306, 7.785, 8.718], [0.645, 0.175, 8.014], [8.782, 0.825, 0.138], [8.011, 6.212, 1.568], [0.67, 2.053, 1.965], [2.895, 6.279, 6.193], [0.738, 4.27, 7.554], [0.688, 7.994, 7.834], [7.933, 0.827, 5.835], [1.833, 9.044, 5.5], [5.198, 0.382, 8.054], [1.13, 4.878, 1.192], [9.274, 7.756, 3.805], [9.989, 9.887, 5.422], [5.644, 1.267, 2.2], [9.899, 9.499, 9.433], [0.194, 6.558, 5.324], [1.111, 8.208, 0.118], [8.851, 4.616, 6.392], [7.14, 6.381, 4.036], [7.285, 3.189, 1.513], [2.832, 9.234, 8.67], [6.919, 9.824, 3.205], [7.292, 5.512, 8.954], [9.332, 4.702, 3.487], [10.37, 6.102, 9.661], [9.186, 1.362, 3.233], [5.305, 0.556, 5.107], [3.853, 9.36, 0.65], [5.885, 7.944, 1.917], [1.377, 4.142, 3.82], [8.952, 7.268, 6.892], [4.261, 8.872, 6.259], [5.426, 5.215, 0.378], [3.371, 2.558, 2.123], [1.314, 10.703, 0.51], [2.08, 1.227, 4.788], [4.704, 4.1, 7.99], [2.86, 6.081, 8.891], [0.617, 10.075, 3.046], [6.991, 3.37, 4.564], [6.621, 2.692, 7.235], [3.577, 0.801, 10.098], [8.94, 9.206, 1.297], [4.06, 6.69, 3.769], [9.345, 4.058, 0.357], [6.176, 2.478, 10.102], [5.305, 4.504, 2.726], [1.366, 7.546, 3.04], [6.067, 5.979, 6.554], [6.275, 10.126, 0.04], [6.81, 8.589, 6.077], [2.696, 2.37, 7.768], [0.857, 2.464, 10.006], [10.4, 2.118, 6.206], [3.697, 3.24, 10.501], [3.058, 6.945, 1.143], [7.885, 7.758, 9.848], [7.649, 9.686, 8.14], [3.617, 9.781, 3.044], [3.895, 3.801, 5.364]], "Sn": [[6.403, 10.51, 6.598], [1.08, 9.658, 9.526], [5.767, 4.045, 6.12], [8.571, 5.934, 10.455], [7.364, 4.621, 2.901], [4.477, 2.155, 8.85], [8.527, 2.645, 6.679], [2.589, 8.03, 7.115], [4.724, 6.325, 1.901], [8.17, 2.607, 10.362], [2.848, 2.834, 3.976], [8.129, 9.729, 10.274], [0.243, 8.54, 4.364], [7.806, 8.091, 2.541]]}}, "structure_relaxed_by_dft": {"cubic_cell_side_angstrom": 10.775, "positions_angstrom": {"Hf": [[5.283, 10.043, 1.904], [2.175, 1.967, 0.429], [9.01, 6.066, 5.05], [0.641, 2.185, 8.027], [5.194, 3.055, 1.135], [7.121, 7.446, 7.9], [10.714, 3.866, 2.065], [2.181, 8.906, 1.705]], "In": [[2.114, 6.079, 4.266], [1.589, 6.186, 10.528], [10.534, 6.058, 7.631], [7.098, 1.129, 3.806], [5.373, 7.428, 5.146], [4.962, 5.766, 9.273], [10.703, 0.887, 4.572], [3.397, 10.36, 5.012], [9.761, 9.425, 7.367], [2.737, 4.509, 7.337], [10.122, 0.245, 1.629], [4.628, 9.705, 9.531]], "O": [[9.152, 2.469, 8.562], [5.286, 7.784, 8.704], [0.631, 0.165, 7.959], [8.756, 0.829, 0.13], [7.997, 6.214, 1.574], [0.644, 2.042, 2.0], [2.929, 6.268, 6.187], [0.731, 4.272, 7.567], [0.696, 7.981, 7.835], [7.922, 0.815, 5.84], [1.854, 8.973, 5.491], [5.185, 0.399, 8.06], [1.318, 4.565, 0.978], [9.266, 7.752, 3.811], [9.999, 9.882, 5.427], [5.645, 1.258, 2.197], [9.89, 9.506, 9.437], [0.205, 6.531, 5.319], [1.137, 8.198, 0.098], [8.819, 4.608, 6.387], [7.144, 6.375, 4.035], [7.268, 3.181, 1.491], [2.825, 9.295, 8.634], [6.872, 9.786, 3.24], [7.28, 5.502, 8.936], [9.354, 4.703, 3.457], [10.356, 6.105, 9.699], [9.142, 1.32, 3.224], [5.28, 0.573, 5.105], [3.84, 9.302, 0.646], [5.871, 7.933, 1.909], [1.415, 4.174, 3.742], [8.944, 7.26, 6.89], [4.269, 8.877, 6.274], [5.429, 5.207, 0.38], [3.377, 2.527, 2.12], [1.32, 10.707, 0.533], [2.067, 1.241, 4.782], [4.696, 4.106, 7.973], [2.858, 6.133, 8.845], [0.625, 10.056, 3.04], [6.989, 3.373, 4.559], [6.582, 2.677, 7.211], [3.581, 0.845, 10.153], [8.904, 9.194, 1.308], [4.077, 6.687, 3.768], [9.346, 4.066, 0.392], [6.166, 2.488, 10.081], [5.302, 4.48, 2.718], [1.328, 7.517, 3.015], [6.059, 5.999, 6.549], [6.257, 10.113, 0.05], [6.819, 8.597, 6.068], [2.685, 2.364, 7.768], [0.757, 2.353, 9.962], [10.374, 2.148, 6.163], [3.68, 3.289, 10.463], [3.016, 6.888, 1.186], [7.875, 7.75, 9.828], [7.622, 9.672, 8.145], [3.597, 9.771, 3.047], [3.884, 3.8, 5.357]], "Sn": [[6.377, 10.511, 6.599], [1.084, 9.683, 9.522], [5.761, 4.066, 6.109], [8.542, 5.93, 10.451], [7.373, 4.608, 2.89], [4.469, 2.161, 8.843], [8.49, 2.642, 6.652], [2.614, 7.996, 7.152], [4.718, 6.309, 1.899], [8.167, 2.62, 10.349], [2.861, 2.832, 3.965], [8.11, 9.721, 10.262], [0.244, 8.53, 4.366], [7.786, 8.077, 2.562]]}}, "run_times": ["melt and quench on the learned potential PET-MAD-S 1.6 (with VASP's single points, to correct its pressure), 6 runs (96 to 104 atoms): 2,001 to 3,637 s each on 16 vCPUs (AMD EPYC, Intel Xeon).", "r²SCAN+rVV10 relaxation in VASP, 6 runs (96 to 104 atoms): 350 to 2,874 s each on 16 vCPUs (AMD EPYC, Intel Xeon).", "r²SCAN response to a field in VASP, 4 runs (101 to 104 atoms): 872 to 1,629 s each on 16 vCPUs (AMD EPYC, Intel Xeon).", "r²SCAN+rVV10 force constants in VASP, 4 runs (101 to 104 atoms): 533 to 1,582 s each on 16 vCPUs (AMD EPYC, Intel Xeon).", "r²SCAN+rVV10 elastic constants in VASP, 6 runs (96 to 104 atoms): 980 to 1,767 s each on 16 vCPUs (AMD EPYC, Intel Xeon).", "HSE06 levels in VASP, 4 runs (101 to 104 atoms): 124 to 444 s each on 16 vCPUs (AMD EPYC, Intel Xeon).", "r²SCAN optical spectrum in VASP, 4 runs (101 to 104 atoms): 1,264 to 2,322 s each on 16 vCPUs (AMD EPYC)."]}